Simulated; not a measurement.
{"formula": "FeOsTe4", "space_group": "P2/m", "property": "effective masses", "method": {"name": "r²SCAN without spin–orbit coupling or phonons, as the bare bands' conductivity masses, averaged over each edge's carriers at 300 K", "program": "The DFT code and BoltzTraP2 26.3.1", "known_error": "We have no test on the edges of a gap that may lie between d levels, whose masses depend strongly on the functional."}, "notes": ["A carrier's mass is the harmonic mean over directions.", "The distance to the next band is the least at one k-point, among the states within 0.1 eV of the edge.", "Spin–orbit coupling on its heavy atoms can change the masses markedly.", "Coordinates of k are in the reciprocal axes of the conventional cell."], "caution": "Some of these results are doubtful; see the notes after them.", "structure": {"cell": {"a": 5.296, "b": 3.983, "c": 6.346, "beta": 89.8}, "sites": [["Fe", "1a", 0, 0, 0], ["Os", "1h", 0.5, 0.5, 0.5], ["Te", "2m", 0.2177, 0, 0.6396], ["Te", "2n", 0.2722, 0.5, 0.1306]], "relaxed_in": "r²SCAN", "starting_structure": "a calculated one from the Open Quantum Materials Database"}, "values": {"electron_mass_mₑ": 1.4, "electron_masses_by_direction_mₑ": {"at 5° from [101]": 0.72, "along b": 1.9, "at 5° from [10−1]": 5.5}, "electron_density_of_states_mass_mₑ": 2.6, "effective_density_of_conduction_states_at_300_K_per_cm3": 1e+20, "conduction_bottom_at": "zone-boundary point k = (0, 0.5, 0.5)", "distance_to_the_next_conduction_band_eV": 0.16, "hole_mass_mₑ": 0.49, "hole_masses_by_direction_mₑ": {"along b": 0.38, "at 19° from a": 0.44, "at 19° from the normal to the ab plane": 0.86}, "hole_density_of_states_mass_mₑ": 0.76, "effective_density_of_valence_states_at_300_K_per_cm3": 1.7e+19, "valence_top_at": "near k = (0.33, 0, 0.07)", "distance_to_the_next_valence_band_eV": 0.57}, "ground_state": {"method": "r²SCAN", "program": "dft", "energy_above_hull_meV_per_atom": 23, "magnetic_order": "none"}, "notes_on_the_results": {"notes": ["HSE06 puts the conduction bottom near k = (0.07, 0, 0.31), so the electrons' masses may differ from these.", "The remaining notes are on the crystal's structure and ground state.", "Without spin–orbit coupling, a narrow gap in r²SCAN of a compound of Sb, Te, Hg or Tl can be too wide as well as too narrow."]}, "run_times": {"this_property": ["r²SCAN single point with band energies, 3 runs (6 atoms, 160 k-points): from 9 s (bands at 1 k-point) to 29 s (bands at 244 k-points) on 4 vCPUs (Intel Xeon), summing to 54 s.", "r²SCAN single point with band energies, 3 runs (6 atoms, 160 k-points): from 7 s (bands at 320 k-points) to 17 s (bands at 281 k-points) on 16 vCPUs, summing to 34 s.", "BoltzTraP2, band interpolation and Boltzmann transport (6 atoms, 4 bands, 602 irreducible k-points): 10 s on 4 vCPUs (AMD EPYC).", "Together these used 13 vCPU-minutes."]}}